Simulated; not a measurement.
{"formula": "BaMoFeP2", "space_group": "I-4m2", "property": "Bader charges", "method": {"name": "r²SCAN, with Bader's analysis of the density", "program": "our DFT code", "known_error": "In our tests on over 100 crystals, our DFT code's and VASP's mean charges of an element differed by 0.01 e in the median, and by about 0.3 e at most, in perchlorates, where our DFT code's match a calculation with all the electrons."}, "notes": ["A Bader charge is not an oxidation state: in a salt it's usually smaller, and in an alloy it also counts how the atoms share the space.", "Our own script averages the atoms' charges, and gives any maximum of the density on a bond between two like atoms of a non-metal or metalloid to those atoms.", "Electrons between the atoms, as in an electride, count as an atom's unless the density has a maximum there.", "The remaining notes are on the crystal's structure and ground state.", "r²SCAN puts the magnetic metals Cr, Fe and Co too low in energy beside many of their compounds, so one that has been made can seem unstable, most of all where that element is among its competing phases.", "r²SCAN can give a metal moments that are too large, or that the real one lacks, and can choose the wrong order."], "caution": "The crystal's structure or ground state is in some doubt; see the notes after the results.", "structure": {"cell": {"a": 3.888, "c": 13.28}, "sites": [["Ba", "2a", 0, 0, 0], ["Mo", "2c", 0, 0.5, 0.25], ["Fe", "2d", 0, 0.5, 0.75], ["P", "4e", 0, 0, 0.3537]], "relaxed_in": "r²SCAN", "starting_structure": "a calculated one from the Alexandria database"}, "values": {"mean_charges_e": {"Ba": 1.32, "Mo": 0.7, "Fe": 0.41, "P": -1.21}, "mean_basin_volumes_Å3": {"Ba": 25.6, "Mo": 16.0, "Fe": 12.6, "P": 23.1}}, "ground_state": {"method": "r²SCAN", "program": "our DFT code", "energy_above_hull_meV_per_atom": 7, "magnetic_order": "ferromagnetic", "kind_of_order_is_decided_in_this_method": false}, "notes_on_the_results": {"notes": ["The remaining notes are on the crystal's structure and ground state.", "The magnetic order is undecided, since the lowest states are too close to rank with confidence."]}, "run_times": {"this_property": ["Our DFT code, r²SCAN single point with Bader charges (5 atoms, 972 k-points, spin-polarised): 1.9 min on 4 vCPUs (Intel Xeon)."]}}